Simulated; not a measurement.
{"formula": "TiMnCoPt", "space_group": "F-43m", "property": "Bader charges", "method": {"name": "r²SCAN, with Bader's analysis of the density", "program": "our DFT code", "known_error": "In our tests on over 100 crystals, our DFT code's and VASP's mean charges of an element differed by 0.01 e in the median, and by about 0.3 e at most, in perchlorates, where our DFT code's match a calculation with all the electrons."}, "notes": ["A Bader charge is not an oxidation state: in a salt it's usually smaller, and in an alloy it also counts how the atoms share the space.", "Our own script averages the atoms' charges, and gives any maximum of the density on a bond between two like atoms of a non-metal or metalloid to those atoms.", "Electrons between the atoms, as in an electride, count as an atom's unless the density has a maximum there.", "The values leave out spin–orbit coupling.", "The remaining notes are on the crystal's structure and ground state.", "r²SCAN puts the magnetic metals Cr, Fe and Co too low in energy beside many of their compounds, so one that has been made can seem unstable, most of all where that element is among its competing phases.", "r²SCAN can give a metal moments that are too large, or that the real one lacks, and can choose the wrong order."], "structure": {"cell": {"a": 6.099}, "sites": [["Ti", "4a", 0, 0, 0], ["Mn", "4b", 0.5, 0.5, 0.5], ["Co", "4c", 0.25, 0.25, 0.25], ["Pt", "4d", 0.75, 0.75, 0.75]], "relaxed_in": "r²SCAN", "starting_structure": "a calculated one from the Alexandria database"}, "values": {"mean_charges_e": {"Ti": 1.54, "Mn": 0.71, "Co": -0.38, "Pt": -1.86}, "mean_basin_volumes_Å3": {"Ti": 9.3, "Mn": 11.0, "Co": 14.0, "Pt": 22.4}}, "ground_state": {"method": "r²SCAN", "program": "our DFT code", "energy_above_hull_meV_per_atom": 8, "magnetic_order": "ferromagnetic"}, "run_times": {"this_property": ["Our DFT code, r²SCAN single point with Bader charges (4 atoms, 16×16×16 k-mesh, spin-polarised): 1.8 min on 4 vCPUs (Intel Xeon)."]}}